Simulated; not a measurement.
{"film": "amorphous InGaZnO₄ (cooled at 3 K/ps)", "defect": "one H in an oxygen vacancy", "method": "Plane-wave PAW DFT in VASP 6.6.1, with the potentials In_d, Ga_d_GW, Zn, O and H, at 450 eV, in a periodic amorphous cell of about 72 metal atoms, made self-consistent at the one k-point (¼, ¼, ¼). Each run begins with a rough one in PBEsol, which in a charged cell gives a BRMIX warning, as it starts from neutral atoms. Every run is a single point at a structure that r²SCAN relaxed in our DFT code, in a cell that a learned potential had quenched. A defect's structure is a minimum from a search about one site. It needn't be the lowest there, nor its charge the stable one. The cell has one defect for about 100 O, and a uniform background cancels any charge. Its O are matched to the perfect film's by the least movement, which also names any vacant site, and a distance from the defect is from the nearest of that site and its H. r²SCAN and LAK are meta-GGAs, and HSE06 is a screened hybrid. A shift is a core electron's binding energy, as XPS sees it, less its element's mean in the perfect cell. An initial-state shift has no hole, and is that of the depth of r²SCAN's 1s level, for the metals too. A shift with the hole comes from the cost in total energy of taking an electron from one atom's O 1s, In 3d, Ga 2p or Zn 2p shell and out of the cell, while the valence electrons relax, without spin, and the atoms and the other core electrons are held. That cost less the 1s level's depth is set against its mean over eight O, or two atoms of that metal, drawn at random from the perfect cell, and the difference is added to the initial-state shift. A defect's cell is aligned with the perfect one on the levels of the half of the atoms that lie furthest from the defect. The atoms described are any hydroxyl's O, the nearest metal to any H on metal and, where electrons are trapped, the nearby metal or pair of metals whose spheres gain most s electrons in r²SCAN. Beside an H, those must also match the metals that hold the electrons in our DFT code. If that leaves no O or no metal, the most changed one is added, which is that within 4 Å whose 1s level the defect moves most, up or down. In, Ga and Zn count as bonded to O within 2.65, 2.35 and 2.5 Å, and to H within 2.45, 2.2 and 2.25, and H to O within 1.3.", "film's_making": "The film is modelled by 8 cubic, periodic and stoichiometric cells of 168 atoms, with no surface and no hydrogen of their own. A learned potential cooled each from a melt, at 3 K/ps from 1,900 to 700 K, at no pressure. r²SCAN relaxed the cells to zero pressure, though a cube keeps a shear stress of about 1 GPa, and aged them: it put a vacancy (neutral, and +2) or a proton at each O, or a hydride beside each metal atom, relaxed, undid that and relaxed again, and kept any form that was over 0.04 eV lower with no O–O or metal–metal bond. A wider search can still find lower ones. A sputtered or ALD film isn't made so, and its structure may differ.", "known_errors": "An initial-state shift can have the wrong sign beside a defect: in our first 450 or so defects, r²SCAN's hole added 0.4 to 1.0 eV at a hydroxyl, and took 0.3 to 1.0 eV from a metal with trapped electrons, 0.2 ± 0.1 from a hydride's metal and 0.1 ± 0.2 from an O beside a vacancy. Beside a charged defect that was alone, with no free carriers, the shifts would be roughly 0.2 eV higher for each positive charge and lower for each negative one, which can be 100% of them, and that isn't added. The few drawn atoms leave the zero of the shifts with a hole unsure by about 0.04 eV, or 8% of a shift of 0.5 eV. In five defects' cells, a cutoff of 600 eV or four k-points moved r²SCAN's shifts by at most 0.01 eV, or 2% of their mean size. Between gases, such shifts were within about 5% of those of PySCF with all electrons, though each metal had only two or three gases. No larger cell was tried, and no second code has repeated a film.", "lab_check": "Against hydroxyls' measured O 1s shifts in eight crystalline hydroxides and oxyhydroxides, r²SCAN's were 14% (0.16 eV) off on average, mostly too small, which passes our bar of 25%. LAK's and HSE06's were 12% off. In amorphous InGaZnO₄, ZnGa₂O₄ and ZnAl₂O₄, seven separations of O 1s from a metal's line, less the same in that metal's own oxide, were 92% (0.23 eV) off in r²SCAN, which misses that bar, though the sources themselves scatter by 0.1 to 0.3 eV. The shifts of metal–metal bonds in GaSe and InSe had the right sign and were 33% too small, but are too few for a test. No shift at a vacancy or a hydride was checked.", "series": "XPS shifts: single H atoms in oxygen vacancies in amorphous InGaZnO₄ (cooled at 3 K/ps)", "cell": {"name": "cell 3, site 85", "atoms_with_no_defect": "In24 Ga24 Zn24 O96", "side_Å": 12.85, "film's_density_g/cm³": 5.88}, "charge": "+1", "hydrogen_is": "H on metal", "metals_about_the_vacant_site_in_the_perfect_film": "Ga2Zn2", "atoms_within_4_Å_of_the_defect_or_described_below,_by_their_numbers_in_this_cell,_xyz_in_Å": "the vacant site: -0.28 -0.29 0.33; H 167: 0.00 0.00 0.00; Zn 50: -1.09 -0.78 -0.98; Zn 59: 1.11 0.85 -0.95; Ga 25: -1.63 -0.15 2.17; O 157: -2.61 -0.27 0.31; Ga 40: -0.32 -2.83 1.02; O 85: -1.51 -2.03 2.11; O 82: -0.42 -2.84 -0.81; O 90: 1.41 -2.21 1.46; O 117: 2.81 -0.20 -0.55; O 151: -0.04 0.08 3.24; O 102: 0.55 0.97 -2.75; O 129: 1.85 2.52 -0.26; O 138: -2.24 1.67 1.90; O 153: -1.52 -1.14 -2.80; Ga 39: 2.88 -1.80 0.36; Ga 38: -3.45 1.56 0.47; Ga 35: 1.38 1.34 3.25; O 163: -2.61 2.55 -0.83; O 135: 2.91 0.81 2.32; Zn 66: -3.84 -1.77 0.40; Zn 70: -1.15 3.26 1.91; In 19: 3.60 1.67 0.41", "atoms": [{"line": "O 1s of atom 102", "is": "the most changed O within 4 Å", "neighbours_(and_how_many_O_each_metal_has)": "Ga at 1.81 Å (4 O), Zn at 1.89 Å (3 O), Zn at 1.97 Å (4 O)", "from_the_defect_Å": 2.97, "in_the_perfect_film": "Ga at 1.84 Å (4 O), Zn at 1.99 Å (4 O), Zn at 2.05 Å (4 O), Zn at 2.10 Å (4 O)", "moved_from_there_Å": 0.7, "initial-state_shift_in_r²SCAN_eV": -0.59, "of_which_the_change_from_the_perfect_film_eV": -0.94, "shift_with_the_hole_eV": {"r²SCAN": -0.54, "LAK": -0.57, "HSE06": -0.59}}, {"line": "Zn 2p of atom 50", "is": "the nearest metal to an H on metal", "neighbours": "O at 1.91, 2.06 and 2.18 Å; H at 1.66 Å; nearest metal Zn at 2.74 Å", "from_the_defect_Å": 1.61, "in_the_perfect_film": "O at 1.93, 2.03, 2.04 and 2.05 Å; nearest metal Zn at 2.76 Å", "moved_from_there_Å": 0.96, "initial-state_shift_in_r²SCAN_eV": 0.9, "of_which_the_change_from_the_perfect_film_eV": 0.62, "shift_with_the_hole_eV": {"r²SCAN": 0.61, "LAK": 0.6, "HSE06": 0.62}}], "other_atoms_within_4_Å": {"columns": "the atom (and its neighbours), its distance from the defect in Å, its initial-state shift in r²SCAN, and the change in that from the perfect film, in eV", "rows": ["Zn 59 (3 O and 1 H, was 4 O) 1.69 0.15 0.22", "Ga 25 (5 O) 2.29 -0.01 0.06", "O 157 (Ga2Zn2, was GaZn2) 2.33 0.16 0.51", "Ga 40 (4 O) 2.63 0.11 0.08", "O 85 (Ga2Zn) 2.78 0.12 0.02", "O 82 (InGa2Zn, was InGa2) 2.80 -0.15 0.18", "O 90 (Ga3) 2.80 0.64 -0.07", "O 117 (InGaZn2) 2.87 0.09 -0.07", "O 151 (InGa2) 2.95 -0.22 0.03", "O 129 (In2Zn) 3.14 -0.59 -0.16", "O 138 (InGa2Zn) 3.19 0.21 0.20", "O 153 (InGaZn, was InGaZn2) 3.38 0.14 -0.14", "Ga 39 (4 O) 3.41 0.27 0.00", "Ga 38 (5 O) 3.67 0.20 0.22", "Ga 35 (4 O, was 5 O) 3.74 -0.10 -0.14", "O 163 (InGaZn) 3.74 -0.02 0.00", "O 135 (InGa2Zn) 3.81 0.17 0.04", "Zn 66 (4 O) 3.86 0.04 -0.20", "Zn 70 (4 O) 3.95 -0.46 -0.16", "In 19 (6 O) 3.99 -0.17 -0.05"]}, "initial-state_shifts_in_r²SCAN_of_the_cell's_95_O": {"mean_change_from_the_perfect_film_of_the_12_within_4_Å_eV": -0.03, "greatest_eV": {"here": 0.9, "at_the_same_sites_in_the_perfect_film": 1.07}, "number_over_+0.8_eV": {"here": 1, "at_the_same_sites_in_the_perfect_film": 1}}, "rough_addition_to_the_shifts_beside_the_defect_if_it_were_alone,_with_no_background_or_free_carriers,_as_a_point_charge_in_the_film's_calculated_static_permittivity_eV": 0.2, "mean_seconds_for_one_hole_on_16_vCPUs,_with_the_last_two_starting_from_r²SCAN's_orbitals": {"the start in PBEsol": 243, "r²SCAN": 394, "LAK": 401, "HSE06": 2463}, "run_times": ["r²SCAN ground state, with core levels and field gradients, in VASP, 2 runs (168 atoms): 762 to 847 s each on 16 vCPUs (AMD EPYC, Intel Xeon).", "single points with a core hole in r²SCAN, then LAK, then HSE06, in VASP, 2 runs (168 atoms): 3,192 to 3,814 s each on 16 vCPUs (AMD EPYC, Intel Xeon).", "LAK ground state, with core levels and field gradients, in VASP (168 atoms): 673 s on 16 vCPUs (Intel Xeon).", "HSE06 ground state, with core levels and field gradients, in VASP (168 atoms): 3,229 s on 16 vCPUs (AMD EPYC)."]}